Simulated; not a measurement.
{"formula": "KLiInBr3", "space_group": "P2_1/m", "property": "relaxed structure and formation energy", "method": {"name": "r²SCAN+rVV10", "program": "dft"}, "notes": ["The hull is built from a list of measured and predicted phases of these elements, in the same method. Most of those were relaxed by a learned potential and then loosely by DFT, which in a few left the potential's cell as it was.", "A label such as Br1 counts that element's sites, in the structure's order.", "The formation energy is relative to bcc K, bcc Li, fcc In and solid Br₂.", "Our list of phases has no other structure of this formula, so none was compared.", "The gap of a halide in r²SCAN+rVV10 is typically 25 to 35% too narrow, by our tests."], "values": {"formation_energy_eV_per_atom": -1.439, "energy_above_hull_meV_per_atom": 47, "cohesive_energy_eV_per_atom": 3.04, "band_gap_eV": 3.31, "gap_is_direct": false, "least_direct_gap_eV": 3.38, "density_g_per_cm3": 3.34, "volume_Å3_per_atom": 33.19, "magnetic_order": "none", "dimensions_of_bonding": 3, "is_polar": false, "nearest_neighbours_Å": {"Li–Br": 2.47, "In–Br": 2.93, "K–Br": 3.23}, "neighbours": {"K": "7 Br at 3.23 to 3.45 Å", "Li": "4 Br (1 at 2.47, 2 at 2.53 and 1 at 2.57 Å) [LiBr₄, with angles of 100, 104, 114 and 117°]", "In": "5 Br (1 at 2.93, 2 at 3.22 and 2 at 3.36 Å) [1 more Br at 3.95 Å]", "Br1": "3 Li (2 at 2.53 and 1 at 2.57 Å) and 2 K at 3.45 Å", "Br2": "1 Li at 2.47 Å, 3 K (1 at 3.30 and 2 at 3.31 Å) and 2 In at 3.36 Å", "Br3": "3 In (1 at 2.93 and 2 at 3.22 Å) and 2 K at 3.23 Å"}, "shortest_distances_of_other_pairs_Å": {"Li–Li": 3.3, "K–Li": 3.88}, "lowest_mixture_of_other_formulas": [{"formula": "InBr", "space_group": "Cmcm", "share_of_atoms": 0.333, "formation_energy_eV_per_atom": -0.741, "structure_is_from": "the Materials Project"}, {"formula": "KBr", "space_group": "Fm-3m", "share_of_atoms": 0.333, "formation_energy_eV_per_atom": -1.979, "structure_is_from": "the Materials Project"}, {"formula": "LiBr", "space_group": "Fm-3m", "share_of_atoms": 0.333, "formation_energy_eV_per_atom": -1.736, "structure_is_from": "the Materials Project"}], "energy_above_that_mixture_meV_per_atom": 47}, "structure": {"cell": {"a": 9.685, "b": 4.259, "c": 9.66, "beta": 91.42}, "sites": [["K", "2e", 0.1804, 0.25, 0.1349], ["Li", "2e", 0.5856, 0.25, 0.1004], ["In", "2e", 0.1964, 0.25, 0.6075], ["Br", "2e", 0.5403, 0.25, 0.8369], ["Br", "2e", 0.84, 0.25, 0.1273], ["Br", "2e", 0.8948, 0.25, 0.627]], "relaxed_in": "r²SCAN+rVV10", "before_relaxation": {"source": "a calculated one from the Alexandria database", "space_group": "P2_1/m", "cell": {"a": 9.954, "b": 4.396, "c": 9.969, "beta": 94.41}, "sites": [["K", "2e", 0.1847, 0.25, 0.1465], ["Li", "2e", 0.5902, 0.25, 0.0933], ["In", "2e", 0.1776, 0.25, 0.6269], ["Br", "2e", 0.5238, 0.25, 0.8388], ["Br", "2e", 0.8426, 0.25, 0.1141], ["Br", "2e", 0.8727, 0.25, 0.6168]]}}, "notes_on_the_results": {"notes": ["DFT reaches this structure both by itself and after a learned potential has taken the relaxation's first steps. No distortion of lower symmetry was looked for, except any that an order of spins or orbitals brings, so the crystal may be unstable against one.", "Through its 4 Br, Li shares edges with 2 Li, and corners with 2 Li (Li–Br–Li 114°) and 2 In. Through its 5 Br, In shares edges with 4 In, and corners with 2 Li. That count leaves out K.", "No moments survive from a start with parallel spins.", "The band gap is indirect, from a point near k = (0, 0.14, 0) to the zone-boundary point k = (0.5, 0.5, 0). The least direct gap lies at the zone-boundary point k = (0.5, 0, −0.5). Here k is in the reciprocal axes of the conventional cell."], "on_the_method": {"known_error": "On compounds with a large volume per atom in our tests, it missed measured formation enthalpies by 0.06 eV per atom and volumes by 1.7% on average. Its competing phases and elements may have used any of our builds. Put on one zero, their energies agreed within 0.13 meV per atom in nine of ten, but about one magnetic run in fifty ended in another state."}}, "run_times": {"relaxation_and_ground_state": ["The learned potential PET-MAD, first guess at the structure, which DFT may not use (12 atoms): 20 s on 4 vCPUs (AMD EPYC).", "r²SCAN+rVV10 single point, 2 runs (12 atoms, 24 k-points, spin-polarised): 24 to 25 s each on 4 vCPUs (Intel Xeon).", "r²SCAN+rVV10 relaxation, 3 runs (12 atoms): from 9 s (108 k-points, 2 steps) to 23 s (24 k-points, 8 steps) on 16 vCPUs (Intel Xeon), summing to 45 s.", "r²SCAN+rVV10 relaxation (12 atoms, 16 k-points, 4 steps): 20 s on 4 vCPUs (Intel Xeon).", "r²SCAN+rVV10 single point with band energies, 2 runs (12 atoms, 24 k-points): 8 s (bands at 48 k-points) and 17 s (bands at 78 k-points) on 16 vCPUs (Intel Xeon).", "Together these used 25 vCPU-minutes."]}}